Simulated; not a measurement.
{"formula": "Ba2NiPt4Sn3", "space_group": "P-4m2", "property": "plasma frequency and Fermi velocity", "method": {"name": "r²SCAN", "program": "The DFT code and BoltzTraP2 26.3.1", "known_error": "In our tests on 28 metals, its plasma frequencies missed the measured ones by 13% in the median and were mostly too high, most of all in the magnets Fe and FeSn, at 1.7 and 2.6 times the measured."}, "notes": ["BoltzTraP2 interpolated the bands from 403 irreducible k-points. The sums over the Fermi surface are at 300 K, without spin–orbit coupling, averaged over magnetic domains. The plasma frequency is Drude's, unscreened. All electrons are taken to have one mean free path λ, which isn't calculated. Correlations that make electrons heavier are left out.", "These are the figures of the magnetic order that is given, and can change much with that order.", "The remaining notes are on the crystal's structure and ground state.", "r²SCAN can give a metal moments that are too large, or that the real one lacks, and can choose the wrong order."], "caution": "The crystal's structure or ground state is in some doubt; see the notes after the results.", "values": {"plasma_frequency_eV": 3.9, "rms_fermi_velocity_1e5_m_per_s": 5.05, "resistivity_times_mean_free_path_1e-16_ohm_m2": 17.1, "lowest_plasma_frequency_eV": 2.48, "highest_plasma_frequency_eV": 4.45, "resistivity_times_mean_free_path_along_best_axis_1e-16_ohm_m2": 13.2, "resistivity_times_mean_free_path_along_worst_axis_1e-16_ohm_m2": 42.3, "spin_polarisation_of_current_percent": 20}, "structure": {"cell": {"a": 4.673, "c": 10.65}, "sites": [["Ba", "2g", 0, 0.5, 0.2445], ["Ni", "1a", 0, 0, 0], ["Pt", "1c", 0.5, 0.5, 0.5], ["Pt", "1d", 0, 0, 0.5], ["Pt", "2g", 0, 0.5, 0.8804], ["Sn", "1b", 0.5, 0.5, 0], ["Sn", "2g", 0, 0.5, 0.6246]], "relaxed_in": "r²SCAN", "starting_structure": "a calculated one from the Alexandria database"}, "ground_state": {"method": "r²SCAN", "program": "dft", "energy_above_hull_meV_per_atom": 106, "magnetic_order": "ferromagnetic", "kind_of_order_is_decided_in_this_method": false}, "notes_on_the_results": {"notes": ["The plasma frequency is 4.45 eV in the ab plane and 2.48 along c, with a root mean square of 3.90.", "The resistivity times λ is 13.2 × 10⁻¹⁶ Ω m² in the ab plane and 42.3 along c, with a harmonic mean of 17.1.", "The mean plasma frequency is 3.03 eV for the majority spin and 2.46 eV for the minority spin, which add in squares. In these sums the two spins have 0.25 and 0.29 states per eV and atom, with root-mean-square velocities of 5.76 and 4.35 × 10⁵ m/s. With one relaxation time, the current's spin polarisation is 20%, in favour of the majority spin.", "The remaining notes are on the crystal's structure and ground state.", "The magnetic order is undecided, since an order that lay near or below parallel spins in rougher runs has no final run on this structure.", "A distortion to a lower symmetry shifts atoms by up to 0.04 Å, which is averaged out in the structure that is given."]}, "run_times": {"this_property": ["r²SCAN single point with band energies, 5 runs (10 atoms, 384 k-points, spin-polarised): from 38 s (bands at 64 k-points) to 2.6 min (bands at 403 k-points) on 16 vCPUs, summing to 9.6 min.", "BoltzTraP2, band interpolation and Boltzmann transport, 3 runs (10 atoms): from 7 s (16 bands, 403 irreducible k-points) to 9 s (17 bands, 177 irreducible k-points) on 4 vCPUs (AMD EPYC), summing to 24 s.", "Together these used 2.6 vCPU-hours."]}}